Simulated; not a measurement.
{"formula": "Ba3Te2Se", "space_group": "P-3m1", "property": "Bader charges", "method": {"name": "r²SCAN+rVV10, with Bader's analysis of the density", "program": "our DFT code", "known_error": "In our tests on over 100 crystals, our DFT code's and VASP's mean charges of an element differed by 0.01 e in the median, and by about 0.3 e at most, in perchlorates, where our DFT code's match a calculation with all the electrons."}, "notes": ["A Bader charge is not an oxidation state: in a salt it's usually smaller, and in an alloy it also counts how the atoms share the space.", "Our own script averages the atoms' charges, and gives any maximum of the density on a bond between two like atoms of a non-metal or metalloid to those atoms.", "The values leave out spin–orbit coupling.", "The remaining notes are on the crystal's structure and ground state.", "The gap in r²SCAN+rVV10 is typically 20 to 30% too narrow, by our tests.", "With spin–orbit coupling a gap in r²SCAN+rVV10 is usually too narrow, so it needn't be nearer the real one than the gap without."], "values": {"mean_charges_e": {"Ba": 1.42, "Te": -1.4, "Se": -1.46}, "mean_basin_volumes_Å3": {"Ba": 29.4, "Te": 55.0, "Se": 45.7}}, "structure": {"cell": {"a": 4.859, "c": 11.935}, "sites": [["Ba", "1a", 0, 0, 0], ["Ba", "2d", "1/3", "2/3", 0.3464], ["Te", "2d", "1/3", "2/3", 0.8269], ["Se", "1b", 0, 0, 0.5]], "relaxed_in": "r²SCAN+rVV10", "starting_structure": "a calculated one from the Open Quantum Materials Database"}, "ground_state": {"method": "r²SCAN+rVV10", "program": "our DFT code", "energy_above_hull_meV_per_atom": 11, "magnetic_order": "none"}, "run_times": {"this_property": ["Our DFT code, r²SCAN+rVV10 single point with Bader charges (6 atoms, 243 k-points): 21 s on 4 vCPUs (AMD EPYC)."]}}